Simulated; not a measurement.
{"formula": "PdF4", "space_group": "Fdd2", "property": "point defect", "of": {"defect": "interstitial Pd"}, "method": {"name": "HSE06 supercell at one k-point, with the atoms held where r²SCAN left them after a search in PBEsol, and corrected for its size", "program": "VASP 6.6.1, with our DFT code for the band gap and the permittivities, and pydefect 0.10.1 for the correction"}, "notes": ["Charges from +4 to 0 were calculated, in a supercell of 80 atoms whose images lie 10.8 Å apart. There, at one mean-value k-point, away from Γ, VASP relaxed 21 defect structures with PBEsol, and then, with r²SCAN, the best at each charge that the defect held. A relaxation stops, often at its first step in the second functional, once it is predicted to gain under 4 meV more in the first or 8 meV in the second, and that gain is counted. One that runs out of steps may have up to 50 meV left. The size correction (after Kumagai and Oba) uses a static permittivity of 3.6 to 5.6 by axis.", "Each charge's spin was chosen at a k-point that splits degenerate levels, and in PBEsol unless another came close there, so a higher one may be the true one. Only its likeliest places were calculated, so a lower one may have been missed. Only the nearest neighbours are listed, so longer bonds may be left out.", "In such a compound of Pd, HSE06's gap may be too wide as well as too narrow, and the levels' depths err with it.", "The remaining notes are on the crystal's structure and ground state.", "In our tests on compounds of Rh, Ir, Pd, Pt or Au with oxygen or a halogen, the gap in r²SCAN was typically 30 to 50% narrower than HSE06's, which may itself be too wide."], "caution": "Some of these results are doubtful; see the notes after them.", "structure": {"cell": {"a": 9.16, "b": 9.426, "c": 5.794}, "sites": [["Pd", "8a", 0, 0, 0], ["F", "16b", 0.1132, 0.0895, 0.7807], ["F", "16b", 0.1144, 0.0915, 0.2589]], "relaxed_in": "r²SCAN", "starting_structure": "a measured one from the Crystallography Open Database"}, "values": {"host_band_gap_eV": 2.98, "stable_charges": [2, 1, 0], "further_charges_may_be_stable": true, "transition_levels": [{"charges": "+2/+1", "above_valence_band_eV": 1.26, "below_conduction_band_eV": 1.72}, {"charges": "+1/0", "above_valence_band_eV": 1.94, "below_conduction_band_eV": 1.03}]}, "ground_state": {"method": "r²SCAN", "program": "our DFT code", "energy_above_hull_meV_per_atom": 0, "magnetic_order": "none"}, "notes_on_the_results": {"notes": ["VASP then ran HSE06 on three of the defect's structures and on the perfect cell, with the atoms held. Those are the states that were stable in r²SCAN or might become so, with any other spin that lay lowest in PBEsol but that neither of the two could hold, and the hybrid hasn't tested any other charge. The valence-band top is the perfect cell's highest level, moved by r²SCAN's step from its k-point to the true top, and the gap of 3.0 eV is HSE06's by our DFT code.", "As the Fermi level rises through the gap, the defect's charge goes from +2 to +1, then 0. (+2/+1) lies 1.26 eV above the valence-band top and 1.72 eV below the conduction-band bottom. (+1/0) lies 1.94 eV above the valence-band top and 1.03 eV below the conduction-band bottom. No negative state was found to be stable in the gap.", "Counting from the valence-band top, the study from r²SCAN's energies, in the same gap, has (+2/+1) at 1.06 eV; (+1/0) at 1.94 eV.", "At a charge of +2, with two unpaired electrons and 75% of the atoms' spin on one Pd, it has 6 F at 2.03 to 2.16 Å. At a charge of +1, with one unpaired electron and 53% of the atoms' spin on two Pd, it has 6 F at 1.98 to 2.16 Å. At a charge of 0, with two unpaired electrons and 49% of the atoms' spin on two Pd, it has 6 F at 1.94 to 2.14 Å.", "At a charge of +1, HSE06 leaves a force of 1.0 eV/Å, net of any in the perfect cell, on an atom, so that state might gain up to some tenths of an eV by relaxing. At a charge of 0 a carrier has a wide orbital, which in so small a cell gains up to 0.13 eV too much by exchange with itself, so it may be bound that much less.", "Where Pd has a partly filled d or f shell, its levels are less sure, since its structures and spins come from semilocal functionals, and a hybrid too can misplace such a shell. No run was made at a negative charge, since the search stops where PBEsol shows no level of the defect's own for more electrons, so such a state isn't ruled out.", "In r²SCAN another spin lay about as low at a charge of 0. The hybrid may not have been run with that spin, so such a charge may be more stable than it seems here."], "on_the_method": {"known_error": "This sort of defect wasn't checked systematically, but donors' levels deeper than 0.1 eV were 0.3 eV from measured ones on average, and anion vacancies' 0.5 eV."}}, "run_times": {"this_property": ["Our DFT code, r²SCAN single point (10 atoms, 72 k-points): 7 s on 4 vCPUs (AMD EPYC).", "Our DFT code, HSE06 single point with band energies (10 atoms, 5×5×5 k-mesh, bands at 3 k-points): 62 s on 16 vCPUs (AMD EPYC).", "Our DFT code, r²SCAN single point with band energies (10 atoms, 189 k-points, bands at 4 k-points): 12 s on 4 vCPUs (AMD EPYC).", "Our DFT code, r²SCAN DFPT Γ-point phonons, permittivity and Born charges with their ground state (10 atoms, 6×6×6 k-mesh, further k-points of its own for the field's response): 29 s on 16 vCPUs (AMD EPYC).", "pydefect, finite-size charge corrections, 20 runs: 2 to 3 s each on 4 vCPUs, summing to 45 s.", "Its runs, timed or not, include those on the perfect crystal, and the semilocal search for the defect's structures."]}}